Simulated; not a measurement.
{"formula": "BaSrLa2Se4", "space_group": "P2/m", "property": "relaxed structure and formation energy", "method": {"name": "r²SCAN+rVV10", "program": "dft"}, "notes": ["A learned potential took the relaxation's first steps, and DFT finished it. No distortion of lower symmetry was looked for, except any that an order of spins or orbitals brings, so the crystal may be unstable against one.", "The hull is built from a list of measured and predicted phases of these elements, in the same method. Most of those were relaxed by a learned potential and then loosely by DFT, which in a few left the potential's cell as it was.", "The states at the Fermi level are averaged over about 0.1 eV.", "A label such as La1 counts that element's sites, in the structure's order.", "Our list of phases has no other structure of this formula, so none was compared."], "structure": {"cell": {"a": 7.596, "b": 4.374, "c": 7.709, "beta": 109.11}, "sites": [["Ba", "1a", 0, 0, 0], ["Sr", "1e", 0.5, 0.5, 0], ["La", "1f", 0, 0.5, 0.5], ["La", "1g", 0.5, 0, 0.5], ["Se", "2m", 0.2535, 0, 0.7405], ["Se", "2n", 0.2621, 0.5, 0.2652]], "relaxed_in": "r²SCAN+rVV10", "before_relaxation": {"source": "a calculated one from the Alexandria database", "space_group": "P2/m", "cell": {"a": 7.648, "b": 4.407, "c": 7.762, "beta": 109.1}, "sites": [["Ba", "1a", 0, 0, 0], ["Sr", "1e", 0.5, 0.5, 0], ["La", "1f", 0, 0.5, 0.5], ["La", "1g", 0.5, 0, 0.5], ["Se", "2m", 0.2533, 0, 0.7385], ["Se", "2n", 0.2627, 0.5, 0.2675]]}}, "values": {"formation_energy_eV_per_atom": -2.286, "energy_above_hull_meV_per_atom": 46, "cohesive_energy_eV_per_atom": 5.22, "band_gap_eV": 0.0, "states_at_fermi_level_per_eV_per_atom": 0.44, "unenhanced_sommerfeld_coefficient_mJ_per_K2_per_mol_of_atoms": 1.03, "density_g_per_cm3": 5.62, "volume_Å3_per_atom": 30.26, "magnetic_order": "none", "dimensions_of_bonding": 3, "is_polar": false, "nearest_neighbours_Å": {"La–Se": 3.03, "Sr–Se": 3.14, "Ba–Se": 3.2}, "neighbours": {"Ba": "6 Se at 3.20 Å [BaSe₆ octahedron, angles 86 to 94°]", "Sr": "6 Se at 3.14 Å [SrSe₆ octahedron, angles 86 to 94°]", "La1": "6 Se at 3.10 Å [LaSe₆ octahedron]", "La2": "6 Se (4 at 3.03 and 2 at 3.04 Å) [LaSe₆ octahedron]", "Se1": "3 La (1 at 3.04 and 2 at 3.10 Å), 2 Sr at 3.14 Å and 1 Ba at 3.20 Å", "Se2": "3 La (2 at 3.03 and 1 at 3.10 Å), 1 Sr at 3.14 Å and 2 Ba at 3.20 Å"}, "lowest_mixture_of_other_formulas": [{"formula": "LaSe", "space_group": "Fm-3m", "share_of_atoms": 0.5, "formation_energy_eV_per_atom": -2.274, "structure_is_from": "the Materials Project"}, {"formula": "BaSe", "space_group": "Fm-3m", "share_of_atoms": 0.25, "formation_energy_eV_per_atom": -2.395, "structure_is_from": "the Materials Project"}, {"formula": "SrSe", "space_group": "Fm-3m", "share_of_atoms": 0.25, "formation_energy_eV_per_atom": -2.388, "structure_is_from": "the Materials Project"}], "energy_above_that_mixture_meV_per_atom": 46}, "notes_on_the_results": {"notes": ["Through its 6 Se, Ba shares edges with 2 Ba, 4 Sr and 6 La, and corners with 6 La. Through its 6 Se, Sr shares edges with 4 Ba, 2 Sr and 6 La, and corners with 6 La. Through its 6 Se, La1 shares edges with 4 Ba, 2 Sr and 6 La, and corners with 6 Sr. Through its 6 Se, La2 shares edges with 2 Ba, 4 Sr and 6 La, and corners with 6 Ba.", "The formation energy is relative to bcc Ba, fcc Sr (ferromagnetic in r²SCAN+rVV10, unlike the real metal; the moments lower that metal by about 8 meV per Sr atom), double hcp La and trigonal Se.", "No lower state came from starting with parallel or opposed spins."], "on_the_method": {"known_error": "On compounds with a large volume per atom in our tests, it missed measured formation enthalpies by 0.06 eV per atom and volumes by 1.7% on average. Its competing phases and elements may have used any of our builds. Put on one zero, their energies agreed within 0.13 meV per atom in nine of ten, but about one magnetic run in fifty ended in another state."}}, "run_times": {"relaxation_and_ground_state": ["The learned potential PET-MAD, first guess at the structure, which DFT may not use (8 atoms): 13 s on 4 vCPUs (AMD EPYC).", "r²SCAN+rVV10 single point, 3 runs (8 atoms): from 12 s (128 k-points, light settings) to 18 s (36 k-points, spin-polarised) on 4 vCPUs (AMD EPYC), summing to 45 s.", "r²SCAN+rVV10 single point, 9 runs: from 9 s (8 atoms, 140 k-points, spin-polarised, light settings) to 16 s (16 atoms, 64 k-points, spin-polarised, light settings) on 16 vCPUs (AMD EPYC), summing to 1.8 min.", "r²SCAN+rVV10 relaxation (8 atoms, 144 k-points, 4 steps): 12 s on 16 vCPUs (AMD EPYC).", "r²SCAN+rVV10 single point with band energies (8 atoms, 200 k-points, bands at 269 k-points): 16 s on 16 vCPUs (AMD EPYC).", "Together these used 40 vCPU-minutes."]}}